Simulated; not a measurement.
{"property": "XPS core-level shifts at a defect", "host": "monoclinic ZrO₂", "formula": "ZrO2", "space_group": "P2_1/c", "defect": "Mo on a site of Zr", "symbol": "Mo_Zr(+2)", "charge": 2, "series": ["Core-level shifts of the host's atoms around a guest on a site of Zr in monoclinic ZrO₂"], "method": "Every value is calculated by DFT, and not measured, in the plane-wave PAW program VASP 6.6.1. The cell has 144 sites, on a lattice from r²SCAN in our DFT code, with one mean-value k-point, a cutoff of 410 eV and the PAW files Mo_sv, O and Zr_sv. The start is the lowest state of this charge in an earlier search of many sites, shapes and spins, in r²SCAN and HSE06. Its relaxation is in the meta-GGA r²SCAN, as a closed shell. That state's bonds, charges and core levels are used to choose at most three atoms, within 5.5 Å of the defect. On that structure, r²SCAN, the screened hybrid HSE06 and the GGA PBEsol give each one's binding energy as the difference of two total energies (ΔSCF), without and with a whole core hole. Its electron leaves the cell, the valence electrons relax, and the atoms and the other core electrons are held. The hole has no spin, and there is no spin–orbit coupling. Such an energy holds a constant of the PAW file, so only its shift is given, from a reference in the same supercell. Our own code aligns each cell with the perfect one by its far atoms' core levels, and takes out the potential of a charged defect's images, as Kumagai and Oba's point charges (Phys. Rev. B 89, 195205) in the crystal's calculated static permittivity. Bader charges are from critic2, with the smooth valence density summed in the whole density's basins, so they can differ from all-electron ones. The warm-ups start from neutral atoms' density, which in a charged cell draws a harmless warning from VASP's mixer (BRMIX).", "definitions": "A positive shift is to a higher binding energy. It's that between two peaks of one sample, with one Fermi level, in the limit of few defects. A defect that moves the Fermi level also moves all the peaks together, which isn't counted. A charged defect's own potential is counted, with no screening by free carriers or by a nearby defect of the other sign. The initial-state part is from the Kohn–Sham core level in the ground state, and the screening part is the rest, which is negative where the electrons screen the hole better than at the reference. The final state is the one that an SCF with a closed shell reached, and there are no satellites, widths or intensities. Few atoms lie beside a dilute defect, so a shift doesn't show that its peak could be seen. A small v is a vacancy.", "lab_check": "This method missed its lab check, whose mark was a mean miss of 25%. On 36 shifts of a host's atom with one or two known bonds changed, r²SCAN's mean miss was 0.63 eV, or 56% of the measured shifts' mean size (59% in HSE06 and 52% in PBEsol). Of the 34 that were measured at 0.3 eV or more, it gave 33 the right sign and 1 almost no shift, but it gave the smaller shift of Si–H in silicon the wrong sign. All are lines of O, C, Si, Ge or As, so no metal's line was checked, and none was measured at a lone defect in a bulk crystal. They are of the same bond at a surface, at an interface or in a film, where its strain, screening and charge differ. Our shift was too large in 13 of the 14 where our defect was charged (mostly O–H), and too small in 15 of the 22 where it was neutral. On 6 shifts between two forms of a guest, mostly in heavily doped or implanted samples, r²SCAN's mean miss was 2.55 eV (89%), with every sign right. Most of that miss is from two shifts in SiO₂ between forms of opposite charge, which it made about 2.5 times too large.", "known_error": "In our tests in r²SCAN, a cell about twice as large moved 35 shifts at 16 charged defects by a mean 0.02 eV (1.5% of their mean size) and at most 0.08, and 12 shifts at 6 neutral ones by a mean 0.04 eV (6%) and at most 0.15, at a deep defect in silicon. A cutoff of 600 eV with harder PAW files for the light elements moved 20 shifts by a mean 0.01 eV (0.7%). Like atoms' core levels in the perfect cells differ by up to 0.04 eV, and mostly by under 0.01, so a shift of under 0.1 eV means little. Searching 47 defects again, with three times the random moves, found a state that was over 0.1 eV lower at 5 of their 154 stable charges (3%), all in oxides.", "notes": ["Mo's own line isn't given, as this defect is the reference for Mo's other forms in this crystal."], "lines": [{"line": "O 1s", "atom": "O2", "which": "the O whose bonds the defect changes most, or one of several such, which is on or near a site of its own, 1.8 Å from the nearest part of the defect", "neighbours_in_r²SCAN": "1 Mo at 1.83 Å and 2 Zr at 2.25 to 2.31 Å", "Bader_charge_in_r²SCAN_e": -1.09, "against": "the line of O on the same kind of site in the perfect crystal", "shift_eV": {"r²SCAN": 1.36, "HSE06": 1.47, "PBEsol": 1.28}, "shift_from_the_mean_line_of_all_its_sites_eV": {"r²SCAN": 1.14, "HSE06": 1.22, "PBEsol": 1.05}, "agreement_between_methods": "The three methods agree on the sign. They span 0.19 eV, or 14% of their mean size.", "parts_in_r²SCAN_eV": {"initial_state": 1.87, "screening": -0.51}, "alignment_and_images_included_in_r²SCAN_eV": 0.3, "reference_sites_in_r²SCAN": [{"share": 0.5, "neighbours": "4 Zr at 2.15 to 2.27 Å", "Bader_charge_e": -1.36, "shift_from_the_mean_eV": 0.22}, {"is_this_atom's": true, "share": 0.5, "neighbours": "3 Zr at 2.05 to 2.16 Å", "Bader_charge_e": -1.3, "shift_from_the_mean_eV": -0.22}]}, {"line": "Zr 3d", "atom": "Zr17", "which": "of the Zr at and around the defect, the one with the largest initial-state shift, which is on or near a site of its own, 4.0 Å from the nearest part of the defect", "neighbours_in_r²SCAN": "7 O at 2.04 to 2.24 Å", "Bader_charge_in_r²SCAN_e": 2.67, "against": "the line of Zr in the perfect crystal", "shift_eV": {"r²SCAN": 0.51, "HSE06": 0.53, "PBEsol": 0.49}, "agreement_between_methods": "The three methods agree on the sign. They span 0.04 eV, or 8% of their mean size.", "parts_in_r²SCAN_eV": {"initial_state": 0.53, "screening": -0.02}, "alignment_and_images_included_in_r²SCAN_eV": 0.28, "reference_sites_in_r²SCAN": [{"neighbours": "7 O at 2.05 to 2.27 Å", "Bader_charge_e": 2.66}]}], "structure_in_r²SCAN": {"shape": "One Mo lies on a 7-fold site of Zr, with 7 O at 1.83 to 2.29 Å.", "largest_force_eV_per_Å": 0.03, "triplet_above_the_closed_shell_at_this_structure_and_k_point_eV": 2.4, "nearest_and_most_shifted_atoms": {"columns": "atom, x, y and z (Å from the defect's middle), Bader charge (e), and initial-state shift (eV; O 1s and Zr 3d) from its own site in the perfect crystal, or for one of the defect's own atoms from its reference", "rows": ["Mo1 0.000 0.000 0.000 +2.81 –", "O2 -1.094 1.328 0.634 -1.09 +1.87", "O3 -1.501 -1.088 -0.278 -1.11 +1.42", "O4 0.635 -1.366 1.239 -1.20 +1.19", "O5 1.489 0.989 -0.883 -1.23 +1.08", "O6 -0.667 0.574 -1.843 -1.20 +0.91", "O7 1.121 1.011 1.607 -1.28 +0.66", "O8 1.098 -1.570 -1.247 -1.31 +0.36", "Zr9 -2.448 -0.471 -2.257 +2.67 +0.44", "Zr10 0.458 2.156 -2.656 +2.67 +0.42", "Zr11 -0.376 2.162 2.665 +2.66 +0.40", "Zr12 2.292 2.587 0.428 +2.66 +0.32", "Zr13 2.275 -2.646 0.359 +2.67 +0.32", "Zr14 2.714 -0.504 -2.244 +2.66 +0.26", "Zr15 1.858 -0.454 3.038 +2.67 +0.34", "O16 -2.105 -1.958 2.287 -1.29 +0.31", "Zr17 -2.893 -2.685 0.442 +2.67 +0.53", "O18 -3.903 -1.600 -1.205 -1.35 +0.49"]}, "primitive_cell_Å": ["5.1534 0.0000 -0.0098", "0.0000 5.2249 0.0000", "-0.8617 0.0000 5.2606"], "supercell_matrix": [[-1, -2, -1], [1, -2, 1], [-2, 1, 1]], "nearest_image_Å": 12.5}, "run_times": ["r²SCAN relaxation in VASP, with core levels and a triplet's single point (144 atoms): 1,378 s on 16 vCPUs (AMD EPYC).", "r²SCAN relaxation of the perfect cell in VASP, with core levels and Bader charges (144 atoms): 405 s on 16 vCPUs (AMD EPYC).", "r²SCAN single point in VASP, and its Bader charges in critic2, 2 runs (144 atoms): 273 to 312 s each on 16 vCPUs (AMD EPYC).", "r²SCAN single points without a core hole and with each, in VASP, from a semilocal warm-up, 3 runs (144 atoms): 577 to 655 s each on 16 vCPUs (AMD EPYC).", "HSE06 single point without a core hole, in VASP, from a semilocal warm-up, 2 runs (144 atoms): 850 to 1,351 s each on 16 vCPUs (AMD EPYC).", "HSE06 single point with a core hole, in VASP, from a semilocal warm-up, 5 runs (144 atoms): 1,128 to 1,531 s each on 16 vCPUs (AMD EPYC).", "PBEsol single points without a core hole and with each, in VASP, from a semilocal warm-up, 3 runs (144 atoms): 239 to 644 s each on 16 vCPUs (AMD EPYC).", "PBEsol single point without a core hole, in VASP, from a semilocal warm-up (144 atoms): 140 s on 16 vCPUs (AMD EPYC)."]}